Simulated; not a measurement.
{"formula": "BaCuS2", "space_group": "P4/nmm", "property": "band gap", "method": {"name": "HSE06, without phonons or spin–orbit coupling", "program": "dft", "known_error": "In our tests HSE06 closed several narrow gaps, of up to 0.3 eV, and an optical one of 0.75 eV. A zero can also be false where the real crystal has a lower symmetry."}, "notes": ["The calculation keeps the crystal's symmetry, so it could miss a gap that needs orbitals or charges to order, or atoms to pair."], "structure": {"origin_choice": 2, "cell": {"a": 4.474, "c": 9.063}, "sites": [["Ba", "2c", 0.25, 0.25, 0.3047], ["Cu", "2c", 0.25, 0.25, 0.9072], ["S", "2a", 0.75, 0.25, 0], ["S", "2c", 0.25, 0.25, 0.6511]], "relaxed_in": "r²SCAN", "starting_structure": "a calculated one from the Materials Project"}, "values": {"band_gap_eV": 0.0}, "ground_state": {"method": "r²SCAN", "program": "dft", "energy_above_hull_meV_per_atom": 0, "band_gap_eV": 0.0, "magnetic_order": "none"}, "run_times": {"this_property": ["HSE06 single point with band energies (8 atoms, 72 k-points, bands at 6 k-points): 19 s on 16 vCPUs (AMD EPYC).", "HSE06 single point (8 atoms, 72 k-points): 13 s on 16 vCPUs (AMD EPYC).", "Together these used 8.5 vCPU-minutes."]}}